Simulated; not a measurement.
{"formula": "MgIrCu", "space_group": "Imma", "property": "electric field gradients and quadrupole couplings", "method": {"name": "r²SCAN", "program": "dft", "known_error": "These runs use the DFT code's usual PAW data, as the ground state did."}, "notes": ["The gradients are for atoms at rest. Vzz is the tensor's principal value of largest size. A coupling is the size of eQVzz/h, for the isotope's tabulated quadrupole moment Q (Stone, IAEA, INDC(NDS)-0833, 2021).", "Spin–orbit coupling is left out, which can move the gradients at and beside Ir. In our tests it moved some heavy elements' by next to nothing, and Bi's in Bi₂Se₃ by over half.", "The gradients are those of the magnetic state, whose order, uneven filling of the orbitals or slight distortion can give a site a gradient or an asymmetry that the structure's symmetry forbids. Where it makes a site's atoms differ, the largest is given. An NQR line leaves out the hyperfine field of that order, which would split it.", "The remaining notes are on the crystal's structure and ground state.", "The magnetic orders were compared without spin–orbit coupling, which is strong on Ir, and can change which is lowest."], "caution": "Some of these results are doubtful; see the notes after them.", "structure": {"cell": {"a": 4.845, "b": 5.204, "c": 7.153}, "sites": [["Mg", "4e", 0, 0.25, 0.6298], ["Ir", "4a", 0, 0, 0], ["Cu", "4c", 0.25, 0.25, 0.25]], "relaxed_in": "r²SCAN", "starting_structure": "a calculated one from the Alexandria database"}, "values": {"sites": {"Mg": {"Vzz_1e21_V_per_m2": -1.02, "asymmetry": 0.81, "isotope": "25Mg", "quadrupole_coupling_size_MHz": 4.93, "highest_NQR_line_MHz": 1.34}, "Ir": {"Vzz_1e21_V_per_m2": -26.6, "asymmetry": 0.11, "Vzz_axis": "at 41° to its shortest bond (to Cu)", "isotope": "191Ir", "quadrupole_coupling_size_MHz": 526, "highest_NQR_line_MHz": 263}, "Cu": {"Vzz_1e21_V_per_m2": -6.41, "asymmetry": 0.21, "isotope": "63Cu", "quadrupole_coupling_size_MHz": 34.1, "highest_NQR_line_MHz": 17.2}}}, "ground_state": {"method": "r²SCAN", "program": "dft", "energy_above_hull_meV_per_atom": 43, "magnetic_order": "ferromagnetic"}, "notes_on_the_results": {"notes": ["Among the atoms of Ir, Vzz lies along 2 different directions.", "By Löwdin's projections in the DFT code, Ir's d orbitals hold 8.37 electrons, and dxy + dx²−y² − (dxz + dyz)/2 − dz² is +0.37, with z along the axis of Vzz. These counts move charge from anions to cations, so they compare only between sites with like neighbours, and to about 0.03 electron. A positive imbalance makes Vzz more positive, but uneven p orbitals, which aren't counted, often outweigh it.", "The gradient at Ir is less sure than the known error says.", "At Mg and Cu, a coarser mesh of k-points may change the gradient by up to a quarter, or by 0.04 × 10²¹ V/m² where it is small.", "Where the asymmetry is near 1, Vzz's sign and axis say little.", "The remaining notes are on the crystal's structure and ground state.", "DFT often gives a metal weak moments that the real one lacks, so this one's may not be real.", "Spin–orbit coupling takes the ground state's largest spin moment from 0.29 to 0.20 μB."]}, "run_times": {"this_property": ["r²SCAN single point with electric field gradients (6 atoms, 4,608 k-points, spin-polarised): 59 s on 16 vCPUs (Intel Xeon).", "r²SCAN single point with electric field gradients on a coarser k-mesh as a check (6 atoms, 2,025 k-points, spin-polarised): 2.4 min on 4 vCPUs (Intel Xeon).", "r²SCAN single point (6 atoms, 10×10×10 k-mesh, spin-polarised): 2.5 min on 4 vCPUs (Intel Xeon).", "Together these used 35 vCPU-minutes."]}}